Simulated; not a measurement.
{"material": "W(110) on V-ended V₃Si(111) (A15 structure)", "family": "metal films on silicides and a germanide", "design": {"metal": "W(110)", "substrate": "V3Si(111):V"}, "interface": "W(110) on V-ended V₃Si(111) (A15 structure)", "metal_structure": "bcc", "model": "A clean film on a clean face, at 0 K. It is strained to a common cell with at least six of its atoms to a layer, and never to a smaller one or a multiple of that, even where the two lattices match, so it usually meets the face at many different sites. The work of adhesion is the work to part them, or twice the metal's surface energy if that is less. The contact angle follows from it by the Young–Dupré equation.", "method": "r²SCAN+rVV10 with PAW at 450 eV, in the DFT code. The learned potential PET-MAD searched for the face's reconstruction and the film's placing, and DFT relaxed the lowest that it found, with the ceramic's lower half held and the film's outer layers rigid. There is no dipole correction. Each material's crystal and surface energy, and an insulator's band edges, were calculated once beforehand, and aren't among this design's timed runs.", "check_against_measurements": {"summary": "No measurement of wetting was found for these crystals, so the values are unchecked. On insulating oxides and halides, the same method's changes were 0.73 J/m² off, against 0.84 for predicting none.", "properties": {}}, "warnings": ["This face's ending names its highest atoms, or an ionic crystal's highest cation, which needn't make up its whole outer plane."], "work_of_adhesion_J_per_m2": 4.93, "work_to_part_J_per_m2": 4.93, "work_to_part_before_sides_relax_J_per_m2": 5.99, "work_to_part_by_PET_MAD_J_per_m2": 4.57, "given_back_as_sides_relax_J_per_m2": {"film": 0.18, "ceramic": 0.88}, "contact_angle_degrees": 75, "metal_surface_energy_J_per_m2": 3.91, "ceramic_surface_energy_mean_of_both_faces_J_per_m2": 2.97, "first_layer_above_highest_ceramic_atom_angstrom": 1.91, "first_layer_to_nearest_ceramic_atom": {"W–V": {"least_angstrom": 2.38, "mean_angstrom": 2.57, "film_atoms": 11, "film_atoms_near_the_least": 8, "near_means_within_angstrom": 0.35}, "W–Si": {"least_angstrom": 2.7, "mean_angstrom": 3.53, "film_atoms": 11, "film_atoms_near_the_least": 3, "near_means_within_angstrom": 0.35}}, "in_the_top_angstrom_of_a_cell_of_the_bare_face": "3 V and 1 Si", "area_angstrom2": 75.5, "film_principal_strains": [0.0177, -0.0456], "angle_as_laid_between_film_shortest_in_plane_bond_and_face_shortest_repeat_degrees": 10.9, "k_mesh": [4, 2, 1], "crystals": ["V₃Si is indexed in Pm-3n, with a = 4.668 Å, as DFT relaxed it. It started from the Crystallography Open Database's entry 2300555, which PET-MAD relaxed first."], "structure_relaxed_by_PET_MAD": {"cell_angstrom": [[6.602, 0.0, 0.0], [0.0, 11.435, 0.0], [0.0, 0.0, 29.521]], "elements": ["V", "V", "V", "V", "V", "V", "Si", "Si", "V", "V", "V", "V", "V", "V", "Si", "Si", "V", "V", "V", "V", "V", "V", "Si", "Si", "V", "V", "V", "V", "V", "V", "Si", "Si", "V", "V", "V", "V", "V", "V", "Si", "Si", "V", "V", "V", "V", "V", "V", "Si", "Si", "V", "V", "V", "V", "V", "V", "Si", "Si", "V", "V", "V", "V", "V", "V", "Si", "Si", "W", "W", "W", "W", "W", "W", "W", "W", "W", "W", "W", "W", "W", "W", "W", "W", "W", "W", "W", "W", "W", "W", "W", "W", "W", "W", "W", "W", "W", "W", "W", "W", "W", "W", "W", "W", "W", "W", "W", "W", "W", "W", "W", "W"], "positions_angstrom": [[3.913, 7.762, 15.201], [0.346, 2.48, 15.214], [1.702, 9.375, 15.242], [5.119, 4.494, 15.263], [4.176, 10.401, 15.347], [0.936, 5.491, 15.194], [-0.036, 11.29, 14.994], [3.204, 5.676, 14.388], [5.804, 8.923, 14.145], [2.508, 3.36, 14.647], [1.644, 7.66, 13.869], [4.676, 1.748, 14.82], [5.836, 6.268, 13.92], [2.454, 0.478, 14.565], [3.322, 9.49, 13.273], [0.04, 3.91, 13.287], [0.781, 10.024, 12.791], [4.11, 4.198, 12.704], [4.988, 0.046, 12.911], [1.604, 5.759, 12.544], [4.16, 7.121, 12.608], [0.837, 1.367, 12.899], [-0.02, 7.672, 11.963], [3.29, 1.861, 12.284], [2.477, 11.009, 11.419], [5.743, 5.229, 11.338], [4.967, 9.585, 11.387], [1.7, 3.741, 11.377], [2.474, 8.098, 11.321], [5.749, 2.362, 11.458], [-0.003, 0.018, 10.756], [3.307, 5.695, 10.657], [0.825, 6.194, 10.025], [4.126, 0.476, 10.025], [4.952, 7.624, 10.025], [1.65, 1.906, 10.025], [0.825, 9.053, 10.025], [4.126, 3.335, 10.025], [3.301, 9.53, 9.377], [6.602, 3.812, 9.377], [2.454, 7.191, 8.697], [5.755, 1.474, 8.697], [1.7, 11.433, 8.696], [5.001, 5.715, 8.696], [5.75, 9.965, 8.696], [2.449, 4.247, 8.696], [0.0, 7.624, 8.047], [3.301, 1.906, 8.047], [4.208, 8.101, 7.311], [0.906, 2.384, 7.311], [1.611, 9.459, 7.311], [4.912, 3.741, 7.311], [4.085, 11.029, 7.31], [0.783, 5.311, 7.31], [6.602, 0.0, 6.842], [3.301, 5.718, 6.842], [5.887, 9.152, 6.089], [2.586, 3.434, 6.089], [1.68, 7.479, 6.089], [4.981, 1.762, 6.089], [5.636, 6.241, 6.088], [2.335, 0.524, 6.088], [3.3, 9.529, 5.5], [6.601, 3.812, 5.5], [6.67, 12.621, 17.312], [9.056, 13.665, 17.18], [7.274, 15.68, 17.294], [11.435, 14.667, 17.272], [9.678, 16.811, 17.108], [7.875, 18.913, 17.133], [12.079, 17.838, 17.182], [10.25, 20.034, 17.424], [8.467, 22.084, 17.32], [12.673, 20.986, 17.148], [10.851, 11.698, 17.357], [6.36, 11.092, 19.542], [8.754, 12.152, 19.548], [6.968, 14.23, 19.531], [11.154, 13.191, 19.536], [9.367, 15.272, 19.506], [7.568, 17.345, 19.478], [11.756, 16.312, 19.501], [9.96, 18.361, 19.517], [8.136, 20.447, 19.53], [12.375, 19.398, 19.496], [10.564, 21.499, 19.578], [6.658, 12.663, 21.785], [9.059, 13.703, 21.785], [7.258, 15.782, 21.785], [11.46, 14.742, 21.785], [9.659, 16.821, 21.785], [7.859, 18.9, 21.785], [12.06, 17.861, 21.785], [10.26, 19.94, 21.785], [8.459, 22.019, 21.785], [12.66, 20.98, 21.785], [10.86, 11.623, 21.785], [6.358, 11.104, 24.021], [8.759, 12.143, 24.021], [6.958, 14.222, 24.021], [11.16, 13.183, 24.021], [9.359, 15.262, 24.021], [7.559, 17.341, 24.021], [11.76, 16.301, 24.021], [9.959, 18.381, 24.021], [8.159, 20.46, 24.021], [12.36, 19.42, 24.021], [10.56, 21.499, 24.021]]}, "structure_relaxed_by_DFT": {"cell_angstrom": [[6.602, 0.0, 0.0], [0.0, 11.435, 0.0], [0.0, 0.0, 29.521]], "elements": ["V", "V", "V", "V", "V", "V", "Si", "Si", "V", "V", "V", "V", "V", "V", "Si", "Si", "V", "V", "V", "V", "V", "V", "Si", "Si", "V", "V", "V", "V", "V", "V", "Si", "Si", "V", "V", "V", "V", "V", "V", "Si", "Si", "V", "V", "V", "V", "V", "V", "Si", "Si", "V", "V", "V", "V", "V", "V", "Si", "Si", "V", "V", "V", "V", "V", "V", "Si", "Si", "W", "W", "W", "W", "W", "W", "W", "W", "W", "W", "W", "W", "W", "W", "W", "W", "W", "W", "W", "W", "W", "W", "W", "W", "W", "W", "W", "W", "W", "W", "W", "W", "W", "W", "W", "W", "W", "W", "W", "W", "W", "W", "W", "W"], "positions_angstrom": [[3.893, 7.745, 15.215], [0.356, 2.509, 15.186], [1.722, 9.37, 15.236], [5.106, 4.476, 15.251], [4.229, 10.397, 15.323], [0.942, 5.476, 15.196], [-0.002, 11.294, 14.921], [3.218, 5.658, 14.378], [5.819, 8.894, 14.139], [2.523, 3.359, 14.683], [1.609, 7.632, 13.913], [4.728, 1.744, 14.772], [5.788, 6.261, 13.899], [2.471, 0.413, 14.498], [3.318, 9.482, 13.266], [0.029, 3.92, 13.264], [0.818, 10.021, 12.756], [4.091, 4.203, 12.664], [4.98, 0.035, 12.882], [1.624, 5.748, 12.552], [4.164, 7.132, 12.589], [0.831, 1.386, 12.86], [-0.012, 7.676, 11.954], [3.294, 1.85, 12.227], [2.464, 10.995, 11.42], [5.734, 5.249, 11.342], [4.971, 9.573, 11.389], [1.705, 3.768, 11.373], [2.466, 8.076, 11.328], [5.757, 2.339, 11.452], [-0.003, 0.009, 10.731], [3.309, 5.7, 10.638], [0.825, 6.194, 10.025], [4.126, 0.476, 10.025], [4.952, 7.624, 10.025], [1.65, 1.906, 10.025], [0.825, 9.053, 10.025], [4.126, 3.335, 10.025], [3.301, 9.53, 9.377], [6.602, 3.812, 9.377], [2.454, 7.191, 8.697], [5.755, 1.474, 8.697], [1.7, 11.433, 8.696], [5.001, 5.715, 8.696], [5.75, 9.965, 8.696], [2.449, 4.247, 8.696], [0.0, 7.624, 8.047], [3.301, 1.906, 8.047], [4.208, 8.101, 7.311], [0.906, 2.384, 7.311], [1.611, 9.459, 7.311], [4.912, 3.741, 7.311], [4.085, 11.029, 7.31], [0.783, 5.311, 7.31], [6.602, 0.0, 6.842], [3.301, 5.718, 6.842], [5.887, 9.152, 6.089], [2.586, 3.434, 6.089], [1.68, 7.479, 6.089], [4.981, 1.762, 6.089], [5.636, 6.241, 6.088], [2.335, 0.524, 6.088], [3.3, 9.529, 5.5], [6.601, 3.812, 5.5], [6.664, 12.621, 17.271], [9.052, 13.67, 17.171], [7.263, 15.684, 17.28], [11.433, 14.657, 17.27], [9.677, 16.814, 17.119], [7.878, 18.924, 17.112], [12.084, 17.843, 17.168], [10.243, 20.05, 17.413], [8.472, 22.109, 17.284], [12.674, 20.967, 17.129], [10.856, 11.699, 17.339], [6.352, 11.101, 19.508], [8.748, 12.165, 19.515], [6.959, 14.228, 19.497], [11.152, 13.198, 19.515], [9.36, 15.273, 19.487], [7.562, 17.344, 19.454], [11.75, 16.319, 19.469], [9.947, 18.37, 19.493], [8.127, 20.463, 19.495], [12.366, 19.411, 19.47], [10.552, 21.517, 19.543], [6.651, 12.669, 21.757], [9.052, 13.709, 21.757], [7.251, 15.788, 21.757], [11.452, 14.748, 21.757], [9.652, 16.827, 21.757], [7.851, 18.906, 21.757], [12.053, 17.867, 21.757], [10.252, 19.946, 21.757], [8.451, 22.025, 21.757], [12.653, 20.986, 21.757], [10.852, 11.629, 21.757], [6.351, 11.11, 23.992], [8.752, 12.149, 23.992], [6.951, 14.228, 23.992], [11.152, 13.189, 23.992], [9.352, 15.268, 23.992], [7.551, 17.347, 23.992], [11.752, 16.307, 23.992], [9.952, 18.387, 23.992], [8.151, 20.466, 23.992], [12.353, 19.426, 23.992], [10.552, 21.505, 23.992]]}, "run_times": ["search of a film's placings with PET-MAD (108 atoms): 93 s on 16 vCPUs (AMD EPYC).", "r²SCAN+rVV10 relaxation of a slab, 5 runs (44 to 108 atoms): 40 to 630 s each on 16 vCPUs (AMD EPYC, Intel Xeon)."]}